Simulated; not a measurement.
{"material": "P6₃/mmc Mg(0001) on P6₃/mmc Zr(0001)", "family": "joints between two conductors", "design": {"substrate": "Zr", "film": "Mg", "fit": 1}, "method": "One abrupt interface between two stoichiometric slabs in vacuum, at 0 K, with the film strained to the substrate. Indices are on the axes of each space group's standard setting. Each crystal was relaxed beforehand in r²SCAN+rVV10 in VASP. The learned potential PET-MAD ranked its faces and endings, and with D3 chose the arrangement, and but for magnetic metals and some other magnets set the film's thinning and inner displacements and each slab's far face, which DFT holds as they are. r²SCAN+rVV10 in our DFT code (PAW, 480 eV, dipole correction) relaxed up to 6 Å on each side of the interface, and the same atoms of each slab alone, for up to three pairs of endings. The values are those of the pair with the highest work of separation less the cost of its two cuts, which is the potential's less what the bare slabs gain in DFT.", "check_against_measurements": {"summary": "The works were compared with published values for 30 pairs. The 6 pairs of solid elements, whose values rest on estimated surface energies, were 0.27 J/m² off (root mean square), but the 24 of a metal on a carbide, nitride or boride, mostly measured as liquid drops and then raised by 28% (the median by which the solid metals' calculated surface energies exceed their liquids' measured surface tensions), were 1.3 J/m² too high on average, and their differences hardly beat predicting none (1.15 against 1.26 J/m²). The work functions of 41 faces, nearly all of elements, were 0.31 eV off, and 0.11 eV too low on average. Works between other compounds, and the distance, are unchecked. About a fifth of the library was added after this comparison: most of its magnets, ordered alloys and semimetals, every crystal of over 24 atoms, and those with Pr, Nd or a noble gas.", "properties": {"work of separation": {"bar": "missed, with an error in a change of 1.18 J/m², against a bar of 0.45 and 1.44 for predicting no change", "least_change_taken_as_resolved": "1.45 J/m²"}, "contact potential": {"bar": "missed, with an error in a change of 0.41 eV, against a bar of 0.30 and 0.82 for predicting no change", "least_change_taken_as_resolved": "0.45 eV"}}}, "warnings": ["Nothing tests how far the two crystals would react in time, or whether this interface could be grown. Other faces, endings or oxygen contents can give very different values."], "substrate": {"formula": "Zr", "space_group": "P6_3/mmc", "lattice_lengths_A": [3.236, 3.236, 5.14], "face": "(0001)", "cells_in_the_ending": 1, "outer_planes_before_relaxing": "Zr, Zr at 2.6 Å", "bare_work_function_eV": 4.39}, "film": {"formula": "Mg", "space_group": "P6_3/mmc", "lattice_lengths_A": [3.142, 3.142, 5.236], "face": "(0001)", "cells_in_the_ending": 1, "outer_planes_before_relaxing": "Mg, Mg at 2.6 Å", "note": "The lattice lengths are the unstrained crystal's, and the bare levels the strained film's.", "bare_work_function_eV": 3.85}, "fit": "13 cells of Mg(0001) on 12 of Zr(0001), with [7-5-20] along [1-100], in 108.8 Å² and 125 atoms; the film is strained by −1.0% and −1.0% in the plane and +0.6% along its normal", "values": {"work_of_separation_J_per_m2": 2.26, "shortest_distance_across_A": 2.96, "contact_potential_eV": -0.54}, "standard_errors": {}, "definitions": {"work_of_separation_J_per_m2": "The energy to part the interface into two relaxed slabs, with the film still strained.", "shortest_distance_across_A": "The shortest distance between an atom of the substrate and one of the film.", "contact_potential_eV": "The film's work function less the substrate's, on the bare faces that join."}, "search": ["the learned potential PET-MAD, with D3's dispersion, relaxed 32 placings, and has a work of separation of 2.46 J/m² for this one", "Zr ends, before relaxing and in one cell of its face, in Zr, Zr at 2.6 Å", "Mg ends, before relaxing and in one cell of its face, in Mg, Mg at 2.6 Å"], "other_endings": [], "bonding": "shortest distance across 2.96 Å (Mg–Zr, the film's atom first); contacts within 1.17 times their covalent radii and 0.7 Å of both atoms' shortest: Mg–Zr 28.5 per nm² at 2.96–3.65 Å", "structure": {"cell_A": [[0.0, 11.211, 0.0], [-9.709, -5.605, 0.0], [0.0, 0.0, 38.4]], "symbols": "Zr Zr Zr Zr Zr Zr Zr Zr Zr Zr Zr Zr Zr Zr Zr Zr Zr Zr Zr Zr Zr Zr Zr Zr Zr Zr Zr Zr Zr Zr Zr Zr Zr Zr Zr Zr Zr Zr Zr Zr Zr Zr Zr Zr Zr Zr Zr Zr Zr Zr Zr Zr Zr Zr Zr Zr Zr Zr Zr Zr Mg Mg Mg Mg Mg Mg Mg Mg Mg Mg Mg Mg Mg Mg Mg Mg Mg Mg Mg Mg Mg Mg Mg Mg Mg Mg Mg Mg Mg Mg Mg Mg Mg Mg Mg Mg Mg Mg Mg Mg Mg Mg Mg Mg Mg Mg Mg Mg Mg Mg Mg Mg Mg Mg Mg Mg Mg Mg Mg Mg Mg Mg Mg Mg Mg", "substrate_atoms": 60, "positions_from_the_learned_potential_A": [[-6.48, -1.87, 7.58], [-8.09, -0.94, 10.01], [-6.47, -1.87, 12.62], [-8.09, -0.92, 15.2], [-6.52, -1.88, 17.71], [-3.25, -1.87, 7.58], [-4.85, -0.94, 10.01], [-3.24, -1.87, 12.62], [-4.88, -0.93, 15.2], [-3.28, 9.31, 17.7], [-4.87, 0.93, 7.58], [-6.47, 1.87, 10.01], [-4.85, 0.93, 12.62], [-6.49, 1.91, 15.21], [-5.0, 0.93, 17.7], [-6.48, 3.74, 7.58], [-8.09, 4.67, 10.01], [-6.47, 3.74, 12.62], [-8.08, 4.69, 15.19], [-6.44, 3.88, 17.71], [-1.63, 0.93, 7.58], [-3.24, 1.87, 10.01], [-1.62, 0.93, 12.62], [-3.25, 1.84, 15.21], [-1.68, 0.8, 17.71], [-3.25, 3.74, 7.58], [-4.85, 4.67, 10.01], [-3.24, 3.74, 12.62], [-4.81, 4.66, 15.22], [-3.12, 3.64, 17.71], [-4.87, 6.54, 7.58], [-6.47, 7.47, 10.01], [-4.85, 6.54, 12.62], [-6.46, 7.46, 15.2], [-4.74, 6.55, 17.71], [-8.1, -4.67, 7.58], [-9.71, -3.74, 10.01], [-8.09, -4.67, 12.62], [-0.01, 1.86, 15.2], [-8.09, -4.65, 17.71], [-0.01, 3.74, 7.58], [-1.62, 4.67, 10.01], [-0.0, 3.74, 12.62], [-1.6, 4.65, 15.2], [-9.68, -1.92, 17.71], [-1.63, 6.54, 7.58], [-3.24, 7.47, 10.01], [-1.62, 6.54, 12.62], [-3.23, 7.47, 15.17], [-1.58, 6.53, 17.7], [-8.1, 0.93, 7.58], [-9.71, 1.87, 10.01], [-8.09, 0.93, 12.62], [-0.0, 7.48, 15.17], [-8.16, 1.02, 17.71], [-0.01, 9.34, 7.58], [-1.62, 10.27, 10.01], [-0.0, 9.34, 12.62], [-1.63, 10.26, 15.17], [-0.01, 9.35, 17.7], [-8.84, 5.28, 30.82], [-0.38, 9.59, 28.19], [-8.84, 5.28, 25.58], [-0.34, 9.56, 22.98], [-8.85, 5.19, 20.37], [-5.85, 6.14, 30.82], [-7.1, 4.85, 28.19], [-5.85, 6.14, 25.58], [-7.08, 4.81, 22.98], [-6.07, 6.12, 20.39], [-6.6, 3.12, 30.82], [-7.85, 1.83, 28.19], [-6.6, 3.13, 25.58], [-7.88, 1.77, 23.01], [-6.65, 2.81, 20.46], [-2.87, 7.0, 30.82], [-4.11, 5.71, 28.19], [-2.87, 7.01, 25.58], [-4.15, 5.78, 23.02], [-2.97, 7.09, 20.38], [-3.61, 3.99, 30.82], [-4.86, 2.69, 28.19], [-3.61, 3.99, 25.58], [-4.86, 2.68, 23.03], [-3.87, 4.15, 20.51], [-4.36, 0.97, 30.82], [-5.6, -0.33, 28.19], [-4.36, 0.97, 25.58], [-5.59, -0.31, 22.98], [-4.06, 1.03, 20.49], [-9.59, 2.26, 30.82], [-1.12, 6.57, 28.19], [-9.59, 2.26, 25.58], [-1.17, 6.58, 22.98], [-9.61, 2.17, 20.36], [-0.63, 4.85, 30.82], [-1.87, 3.56, 28.19], [-0.63, 4.85, 25.58], [-1.9, 3.57, 22.99], [-0.73, 4.97, 20.37], [-1.37, 1.83, 30.82], [-2.62, 0.54, 28.19], [-1.37, 1.83, 25.58], [-2.54, 0.55, 23.02], [-1.28, 2.07, 20.4], [-2.12, -1.19, 30.82], [-3.36, 8.73, 28.19], [-2.12, -1.19, 25.58], [-3.34, 8.78, 22.98], [-1.97, 10.07, 20.37], [-7.35, 0.11, 30.82], [-8.59, -1.19, 28.19], [-7.35, 0.11, 25.58], [-8.63, -1.21, 22.96], [-7.23, -0.06, 20.37], [-8.09, -2.91, 30.82], [-9.34, -4.21, 28.19], [-8.09, -2.91, 25.58], [-9.3, -4.23, 22.96], [-8.09, -2.89, 20.35], [-5.11, -2.05, 30.82], [-6.35, -3.34, 28.19], [-5.11, -2.05, 25.58], [-6.35, -3.3, 22.97], [-5.0, -2.03, 20.37]], "relaxed_positions_A": [[-6.48, -1.87, 7.58], [-8.09, -0.94, 10.01], [-6.47, -1.87, 12.62], [-8.1, -0.93, 15.21], [-6.52, -1.87, 17.68], [-3.25, -1.87, 7.58], [-4.85, -0.94, 10.01], [-3.24, -1.87, 12.62], [-4.88, -0.92, 15.2], [-3.26, 9.3, 17.68], [-4.87, 0.93, 7.58], [-6.47, 1.87, 10.01], [-4.85, 0.93, 12.62], [-6.5, 1.9, 15.2], [-4.97, 0.92, 17.69], [-6.48, 3.74, 7.58], [-8.09, 4.67, 10.01], [-6.47, 3.74, 12.62], [-8.09, 4.68, 15.19], [-6.44, 3.86, 17.69], [-1.63, 0.93, 7.58], [-3.24, 1.87, 10.01], [-1.62, 0.93, 12.62], [-3.26, 1.85, 15.21], [-1.67, 0.81, 17.69], [-3.25, 3.74, 7.58], [-4.85, 4.67, 10.01], [-3.24, 3.74, 12.62], [-4.83, 4.67, 15.22], [-3.14, 3.66, 17.69], [-4.87, 6.54, 7.58], [-6.47, 7.47, 10.01], [-4.85, 6.54, 12.62], [-6.48, 7.47, 15.21], [-4.76, 6.56, 17.7], [-8.1, -4.67, 7.58], [-9.71, -3.74, 10.01], [-8.09, -4.67, 12.62], [-0.02, 1.85, 15.21], [-8.09, -4.66, 17.68], [-0.01, 3.74, 7.58], [-1.62, 4.67, 10.01], [0.0, 3.74, 12.62], [-1.62, 4.66, 15.19], [-9.69, -1.91, 17.68], [-1.63, 6.54, 7.58], [-3.24, 7.47, 10.01], [-1.62, 6.54, 12.62], [-3.24, 7.48, 15.17], [-1.57, 6.53, 17.68], [-8.1, 0.93, 7.58], [-9.71, 1.87, 10.01], [-8.09, 0.93, 12.62], [-0.02, 7.47, 15.16], [-8.15, 1.02, 17.68], [-0.01, 9.34, 7.58], [-1.62, 10.27, 10.01], [0.0, 9.34, 12.62], [-1.64, 10.26, 15.17], [-0.01, 9.36, 17.67], [-8.83, 5.29, 30.83], [-0.37, 9.61, 28.2], [-8.83, 5.3, 25.59], [-0.33, 9.57, 22.98], [-8.87, 5.2, 20.35], [-5.85, 6.16, 30.83], [-7.09, 4.86, 28.2], [-5.84, 6.16, 25.59], [-7.09, 4.8, 22.98], [-6.07, 6.1, 20.38], [-6.59, 3.14, 30.83], [-7.84, 1.84, 28.2], [-6.59, 3.14, 25.59], [-7.88, 1.76, 23.01], [-6.67, 2.84, 20.47], [-2.86, 7.02, 30.83], [-4.1, 5.72, 28.2], [-2.86, 7.02, 25.59], [-4.15, 5.78, 23.02], [-2.98, 7.08, 20.37], [-3.61, 4.0, 30.83], [-4.85, 2.71, 28.2], [-3.6, 4.0, 25.59], [-4.86, 2.68, 23.05], [-3.86, 4.14, 20.52], [-4.35, 0.98, 30.83], [-5.6, -0.31, 28.2], [-4.35, 0.98, 25.59], [-5.57, -0.3, 22.99], [-4.08, 1.03, 20.5], [-9.58, 2.28, 30.83], [-1.12, 6.59, 28.2], [-9.58, 2.28, 25.59], [-1.17, 6.58, 22.98], [-9.63, 2.18, 20.35], [-0.62, 4.86, 30.83], [-1.86, 3.57, 28.2], [-0.62, 4.86, 25.59], [-1.9, 3.59, 22.99], [-0.73, 4.97, 20.37], [-1.36, 1.84, 30.83], [-2.61, 0.55, 28.2], [-1.36, 1.85, 25.59], [-2.52, 0.56, 23.02], [-1.28, 2.07, 20.39], [-2.11, -1.17, 30.83], [-3.36, 8.74, 28.2], [-2.11, -1.17, 25.59], [-3.33, 8.79, 22.98], [-1.98, 10.09, 20.36], [-7.34, 0.12, 30.83], [-8.58, -1.17, 28.2], [-7.34, 0.12, 25.59], [-8.63, -1.21, 22.96], [-7.24, -0.05, 20.37], [-8.09, -2.9, 30.83], [-9.33, -4.19, 28.2], [-8.09, -2.9, 25.59], [-9.29, -4.22, 22.97], [-8.09, -2.89, 20.34], [-5.1, -2.04, 30.83], [-6.34, -3.33, 28.2], [-5.1, -2.03, 25.59], [-6.34, -3.31, 22.97], [-5.01, -2.04, 20.37]], "largest_force_eV_per_A": 0.031}, "run_times": ["structure search with the learned potential PET-MAD and D3 (125 atoms): 96 s on 16 vCPUs (AMD EPYC).", "r²SCAN+rVV10 relaxation of a slab in our DFT code, 3 runs (60 to 125 atoms): 27 to 181 s each on 16 vCPUs (AMD EPYC).", "r²SCAN+rVV10 single point of a slab in our DFT code, 3 runs (60 to 125 atoms): 24 to 209 s each on 16 vCPUs (AMD EPYC)."]}